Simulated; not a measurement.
{"formula": "TlMnScTe3", "space_group": "Cmcm", "property": "band gap", "method": {"name": "HSE06, without phonons or spin–orbit coupling, but for the values that name the coupling", "program": "dft", "known_error": "In our tests on 44 magnetic insulators of 3d metals, HSE06 missed the measured gap, mostly an edge of absorption, by 0.7 eV on average, and was usually too wide."}, "notes": ["Whether the gap is direct is judged in the zone of the magnetic cell, which is twice as large as the crystal's primitive cell and folds its bands.", "That is with the moments along c, and is only an estimate, since a magnet's band edges may be other states in the two methods.", "The remaining notes are on the crystal's structure and ground state.", "r²SCAN+rVV10 can choose the wrong magnetic order, or give one to a crystal that really has none."], "caution": "The crystal's structure or ground state is in some doubt; see the notes after the results.", "values": {"band_gap_eV": 1.66, "gap_type": "indirect", "least_direct_gap_eV": 1.75, "band_gap_with_spin_orbit_eV": 1.53}, "structure": {"cell": {"a": 4.22, "b": 15.114, "c": 11.176}, "sites": [["Tl", "4c", 0, 0.2455, 0.25], ["Mn", "4c", 0, 0.5408, 0.25], ["Sc", "4a", 0, 0, 0], ["Te", "4c", 0, 0.9296, 0.25], ["Te", "8f", 0, 0.3673, 0.5469]], "relaxed_in": "r²SCAN+rVV10", "starting_structure": "a calculated one from the Alexandria database"}, "ground_state": {"method": "r²SCAN+rVV10", "program": "dft", "energy_above_hull_meV_per_atom": 9, "band_gap_eV": 1.18, "band_gap_with_spin_orbit_eV": 1.05, "magnetic_order": "antiferromagnetic"}, "notes_on_the_results": {"notes": ["The gap with spin–orbit coupling is HSE06's, less the 0.13 eV that the coupling takes from the gap in r²SCAN+rVV10 on this structure.", "The remaining notes are on the crystal's structure and ground state.", "The ground state's band edges weren't searched for again with spin–orbit coupling, so its gap with that may be too wide."]}, "run_times": {"this_property": ["HSE06 single point with band energies (24 atoms, 12 k-points, bands at 10 k-points, spin-polarised): 75 s on 32 vCPUs (AMD EPYC).", "PBEsol+U single point (24 atoms, 4 k-points, spin-polarised): 13 s on 4 vCPUs (AMD EPYC).", "HSE06 single point (24 atoms, 12 k-points, spin-polarised): 55 s on 32 vCPUs (AMD EPYC).", "Together these used 70 vCPU-minutes."]}}